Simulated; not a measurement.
{"formula": "SrMg11Pd", "space_group": "C2/m", "property": "Bader charges", "method": {"name": "r²SCAN, with Bader's analysis of the density", "program": "our DFT code", "known_error": "In our tests on over 100 crystals, our DFT code's and VASP's mean charges of an element differed by 0.01 e in the median, and by about 0.3 e at most, in perchlorates, where our DFT code's match a calculation with all the electrons."}, "notes": ["A Bader charge is not an oxidation state: in a salt it's usually smaller, and in an alloy it also counts how the atoms share the space.", "Our own script averages the atoms' charges, and gives any maximum of the density on a bond between two like atoms of a non-metal or metalloid to those atoms.", "Electrons between the atoms, as in an electride, count as an atom's unless the density has a maximum there."], "caution": "Some of these results are doubtful; see the notes after them.", "structure": {"cell": {"a": 5.737, "b": 14.522, "c": 7.759, "beta": 110.13}, "sites": [["Sr", "2a", 0, 0, 0], ["Mg", "2c", 0, 0, 0.5], ["Mg", "4e", 0.25, 0.25, 0], ["Mg", "8j", 0.0979, 0.3945, 0.2287], ["Mg", "8j", 0.1872, 0.1713, 0.3622], ["Pd", "2d", 0, 0.5, 0.5]], "relaxed_in": "r²SCAN", "starting_structure": "a calculated one from the Alexandria database"}, "values": {"mean_charges_e": {"Sr": 1.26, "Mg": null, "Pd": -5.66}, "mean_basin_volumes_Å3": {"Sr": 22.4, "Mg": 16.3, "Pd": 70.6}, "electrons_outside_the_atoms_per_formula_unit": null}, "ground_state": {"method": "r²SCAN", "program": "our DFT code", "energy_above_hull_meV_per_atom": 25, "magnetic_order": "none"}, "notes_on_the_results": {"notes": ["The density has maxima away from the nuclei, whose 3.03 electrons per formula unit belong to no atom.", "Some are so faint that a small change of the density could remove them. Mg has +0.68 e with them and about +0.40 without, so its charge is not settled.", "The basins leave out 10% of the cell, where the density is under 0.001 electrons per bohr³ or belongs to no atom."]}, "run_times": {"this_property": ["Our DFT code, r²SCAN single point with Bader charges (13 atoms, 375 k-points): 39 s on 16 vCPUs (AMD EPYC)."]}}